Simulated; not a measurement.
{"formula": "Ba6In2NF", "space_group": "Fm-3m", "property": "optical response and colour of a metal", "method": {"name": "r²SCAN+rVV10", "program": "dft", "known_error": "In our tests on 21 metals, its reflectance near 633 nm missed the measured one by 4 percentage points in the median, but by 19 to 28 in copper, TiN and AuAl₂, and in an earlier test by 38 in VN."}, "notes": ["The spectrum is that of independent particles, without local fields or spin–orbit coupling. The free electrons' damping isn't calculated, but taken as 0.1 eV. The transitions between bands are smeared by 0.1 eV, and their lifetimes, which would smooth peaks and dips, are left out.", "A reflectance is a flat surface's at normal incidence, and the colour is that of its mirror reflection in daylight. They and ε are means over polarisations. The film is free-standing and has that mean ε, and the sunlight is AM1.5G. The sphere is far smaller than the wavelength, and a value for a range is a mean over photon energy. The dip is the lowest clear local minimum from 390 to 750 nm, and its place is only rough.", "These are the figures of the magnetic order that is given, and can change much with that order. The plasma energy and colour can be far off if the moments are false.", "The lowest plasmon is taken as the first energy at which ε₁ rises through zero with an ε₂ under 2, or under 5 if that zero is sharp. The strongest peak of energy loss can lie far higher."], "caution": "The crystal's structure or ground state is in some doubt; see the notes after the results.", "values": {"unscreened_plasma_energy_of_free_electrons_eV": 2.29, "lowest_plasmon_eV": 6.6, "interband_onset_eV": null, "reflectance_percent": {"450 nm": 35, "550 nm": 38, "633 nm": 38, "650 nm": 39}, "permittivity_at_633_nm": {"ε1": 1.7, "ε2": 9.5}, "dip_in_reflectance": {"wavelength_nm": 420, "reflectance_percent": 28}, "interband_ε2": {"0.5 eV": 28, "0.75 eV": 11, "1 eV": 9.5, "1.25 eV": 9.5, "1.5 eV": 10, "2 eV": 9.3, "3 eV": 5.8, "5 eV": 3.6}, "colour_CIELAB": {"L*": 68, "a*": -1, "b*": 5, "C*": 5}, "sunlight_absorbed_by_an_opaque_piece_percent": 59, "daylight_through_a_10_nm_film_percent": 45, "absorption_of_a_small_sphere_in_water_um2_per_um3": {"400 to 700 nm": 25, "700 to 1350 nm": 10}, "mean_interband_ε2_from_800_to_2500_nm": 11}, "structure": {"cell": {"a": 11.085}, "sites": [["Ba", "24e", 0.2418, 0, 0], ["In", "8c", 0.25, 0.25, 0.25], ["N", "4a", 0, 0, 0], ["F", "4b", 0.5, 0.5, 0.5]], "relaxed_in": "r²SCAN+rVV10", "starting_structure": "a calculated one from the Materials Project"}, "ground_state": {"method": "r²SCAN+rVV10", "program": "dft", "energy_above_hull_meV_per_atom": 0, "magnetic_order": "ferromagnetic"}, "notes_on_the_results": {"notes": ["The mean ε₁ first rises through zero at 1.02 eV, but with an ε₂ of 9.9 that is too damped to count as a plasmon. The lowest zero that is sharp, or has little loss, is the plasmon at 6.60 eV.", "Up to 8 eV, the mean ε₂ of the transitions between bands has local peaks of 7.5 at 4.4 eV and 3.2 at 7.5 eV. It is already over 1 at 0.3 eV, the lowest energy that is looked at, so no onset is given. A clear window, in which it stays under 1 just above the plasmon, is looked for only where the plasmon lies under 5 eV.", "Between 0.5 and 5 eV, a small sphere of it in water absorbs with its most prominent peak at 2.80 eV, where its cross-section for each volume is 36 μm² per μm³ and ε is 0.16 + 6.0i. By 5 eV that cross-section has risen further, to 116. The sphere's plasmon needs ε₁ near −3.5 and a small ε₂.", "The remaining notes are on the crystal's structure and ground state.", "DFT often gives a metal weak moments that the real one lacks, so this one's may not be real."]}, "run_times": {"this_property": ["r²SCAN+rVV10 single point with independent-particle optics (10 atoms, 7×7×7 k-mesh, 171 bands, k·p interpolation between the k-points, spin-polarised): 38 s on 16 vCPUs (AMD EPYC)."]}}